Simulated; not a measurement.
{"formula": "CaHfO3", "space_group": "Pnma", "property": "lattice thermal conductivity", "of": {"temperature_K": 600}, "method": {"name": "the phonons' Boltzmann equation with three-phonon, four-phonon and isotope scattering, and wave-like tunnelling between branches, on forces from r²SCAN", "program": "The DFT code, phono3py 4.13 and FourPhonon 1.3, with our own scripts for the force constants", "known_error": "In our test of r²SCAN near 300 K on 7 crystals with such strongly damped phonons, it was typically a factor of 1.4 from the measured value, and mostly too low."}, "notes": ["The crystal is taken as perfectly ordered, and any mixing of its elements on one kind of site, as in a solid solution, would usually lower the conductivity, and greatly if their masses differ widely.", "The conductivity is a mean over directions, for the perfect lattice as it is at 0 K, whether or not that survives to this temperature.", "The force constants were fitted to the forces in 70 randomly displaced supercells, with Born charges found by perturbation theory with r²SCAN.", "The strongest bonds set the cubic forces' share, which says little of a loosely held atom.", "The carriers' medians are weighted by the heat that each mode carries, and that of the free path needn't be the product of the other two. These medians follow whichever modes still carry the heat, so more scattering can raise them.", "Branches are counted from the lowest at each wavevector.", "The phonons' mesh has 315 wavevectors, and a listed mode's share of the heat is that of all its equivalent wavevectors together. The modes nearest Γ also stand for the longer waves that the mesh misses, so their shares, and those of the lowest frequencies, depend on the mesh. The four-phonon rates are sampled at random, so the lifetime and share of a mode that is scattered mostly that way can be far off.", "Tunnelling between branches is in the conductivity, and is left out of the shares of the heat and of the medians.", "The grains' walls are taken to scatter every phonon. The values by axis within one grain have the bulk crystal's tunnelling.", "An element's sites are numbered in the order in which the structure lists them.", "Wavevectors q are in the reciprocal axes of the conventional cell.", "The values leave out spin–orbit coupling.", "The remaining notes are on the crystal's structure and ground state.", "The gap in r²SCAN is typically 20 to 30% too narrow, by our tests."], "caution": "Some of these results are doubtful; see the notes after them.", "structure": {"cell": {"a": 5.734, "b": 7.969, "c": 5.555}, "sites": [["Ca", "4c", 0.0503, 0.25, 0.4869], ["Hf", "4a", 0, 0, 0], ["O", "4c", 0.4616, 0.25, 0.604], ["O", "8d", 0.2013, 0.555, 0.6987]], "relaxed_in": "r²SCAN", "starting_structure": "a calculated one from the Materials Project"}, "values": {"conductivity_W_per_m_K": 2.7, "conductivity_by_axis_W_per_m_K": {"a": 2.4, "b": 2.7, "c": 2.8}, "isotopically_pure_conductivity_W_per_m_K": 2.7, "conductivity_in_100_nm_grains_W_per_m_K": 2.3, "conductivity_by_axis_within_one_100_nm_grain_W_per_m_K": {"a": 2.1, "b": 2.4, "c": 2.3}, "frequency_below_which_heat_is_carried_in_100_nm_grains_cm-1": {"50%": 75, "90%": 362}, "percent_of_heat_by_the_lowest_three_branches_in_100_nm_grains": 60, "lattice_thermal_diffusivity_mm2_per_s": 0.87, "isochoric_heat_capacity_MJ_per_m3_K": 3.06, "heat_carriers": {"median_free_path_nm": 12, "median_speed_km_per_s": 3.0, "median_lifetime_ps": 3.9, "percent_of_heat_capacity_that_carries_half_the_heat": 0.59}, "frequency_below_which_heat_is_carried_cm-1": {"50%": 66, "90%": 322}, "percent_of_heat_by_frequency_cm-1": {"0 to 50": 31, "50 to 100": 40, "100 to 150": 9, "150 to 200": 3, "200 to 250": 3, "250 to 300": 3, "300 to 350": 3, "350 to 400": 2, "400 to 450": 1, "450 to 500": 1, "over 500": 4}, "percent_of_heat_by_branch": {"1": 27, "2": 20, "3": 21, "4": 4, "5": 1, "6": 1, "7 to 60": 28}, "modes_that_carry_the_most_heat": [{"branch": 1, "at": "q = (0, 0, 1/9)", "equivalent_wavevectors": 2, "frequency_cm-1": 23, "speed_km_per_s": 3.4, "lifetime_ps": 49, "percent_of_heat": 4.5}, {"branch": 3, "at": "q = (0, 0, 1/9)", "equivalent_wavevectors": 2, "frequency_cm-1": 42, "speed_km_per_s": 6.1, "lifetime_ps": 14, "percent_of_heat": 4.0}, {"branch": 3, "at": "q = (1/7, 0, 0)", "equivalent_wavevectors": 2, "frequency_cm-1": 55, "speed_km_per_s": 6.3, "lifetime_ps": 7.9, "percent_of_heat": 3.3}, {"branch": 1, "at": "q = (0, 1/5, 0)", "equivalent_wavevectors": 2, "frequency_cm-1": 30, "speed_km_per_s": 3.4, "lifetime_ps": 26, "percent_of_heat": 3.1}, {"branch": 3, "at": "q = (0, 1/5, 0)", "equivalent_wavevectors": 2, "frequency_cm-1": 55, "speed_km_per_s": 6.3, "lifetime_ps": 7.0, "percent_of_heat": 3.0}, {"branch": 3, "at": "q = (1/7, 0, 1/9)", "equivalent_wavevectors": 4, "frequency_cm-1": 71, "speed_km_per_s": 6.1, "lifetime_ps": 4.1, "percent_of_heat": 2.6}, {"branch": 1, "at": "q = (1/7, 1/5, 1/9)", "equivalent_wavevectors": 8, "frequency_cm-1": 46, "speed_km_per_s": 3.1, "lifetime_ps": 7.8, "percent_of_heat": 2.3}, {"branch": 2, "at": "q = (0, 1/5, 1/9)", "equivalent_wavevectors": 4, "frequency_cm-1": 40, "speed_km_per_s": 3.3, "lifetime_ps": 12, "percent_of_heat": 2.2}], "heat_capacity_weighted_anharmonic_linewidth_percent_of_frequency": 5.6, "cubic_forces_at_classical_thermal_displacements_percent_of_harmonic": 20, "four_phonon_percent_of_heat_carrying_phonons_scattering": 18, "tunnelling_percent_of_conductivity": 26}, "ground_state": {"method": "r²SCAN", "program": "dft", "energy_above_hull_meV_per_atom": 0, "magnetic_order": "none"}, "notes_on_the_results": {"notes": ["The conductivity would be 19% higher without four-phonon scattering, and unchanged in the relaxation-time approximation.", "Our own correction for the longest sound waves, which phono3py's mesh samples poorly, gives 12% of the conductivity.", "Tunnelling isn't calculated again for the mean values without four-phonon scattering, with one isotope of each element and in grains, but is held at 0.69 W/(m K).", "By the fitted force constants, the lowest optical mode at Γ is 86 cm⁻¹, moving the atoms mostly along c, with 78% of its kinetic energy on Hf and 17% on O (17% on O2); and the lowest mode of the waves that double the cell, at q = (0, 1/2, 0), is 66 cm⁻¹, moving the atoms mostly along c, with 74% of its kinetic energy on Hf, 16% on O (13% on O2) and 10% on Ca.", "At 600 K its phonons are strongly damped. Heat then also shifts their frequencies, which is left out, and can change the value by a third or more.", "A separate calculation of its harmonic spectrum, by frozen waves, found no imaginary mode at its own wavevectors."]}, "run_times": {"this_property": ["Drawing of randomly displaced supercells: 2 s on 4 vCPUs (AMD EPYC).", "r²SCAN single point, 32 runs: from 17 s (60 atoms, 6 k-points) to 85 s (100 atoms, 4 k-points) on 4 vCPUs, summing to 24 min.", "r²SCAN single point, 42 runs: from 8 s (60 atoms, 6 k-points) to 55 s (100 atoms, 2×2×2 k-mesh) on 16 vCPUs, summing to 11 min.", "r²SCAN DFPT permittivity and Born charges with their ground state (20 atoms, 36 k-points, further k-points of its own for the field's response): 1.7 min on 4 vCPUs (Intel Xeon 6975P-C).", "phono3py and FourPhonon, phonon Boltzmann transport with three-phonon scattering and randomly sampled four-phonon processes, after a fit of force constants to given forces (20 atoms, 315 three-phonon q-points): 4.9 min on 16 vCPUs (AMD EPYC).", "Together these used 6.0 vCPU-hours."]}}